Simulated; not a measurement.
{"formula": "La3CoSiS7", "space_group": "P6_3", "property": "infrared spectrum", "method": {"name": "r²SCAN, from the harmonic vibrations at Γ and the Born charges, with those charges from Berry phases, and with the electronic permittivity in HSE06", "program": "dft", "known_error": "In our tests of r²SCAN on 200 measured infrared and Raman lines of 41 crystals, half of the frequencies were within 1.6% and nine in ten within 7%, soft ones worst, but no intensity was compared with a measurement; none of those tests was on a magnet."}, "notes": ["In our tests HSE06's electronic permittivity was 5% below the measured one in MnO, and 7 to 25% below PBEsol+U's in four oxides.", "By symmetry, the optical modes are 12E2, seen in Raman spectra alone; 11A + 11E1, seen in both Raman and infrared spectra; and 12B, seen in neither.", "Only a few kinds of bond are examined in naming a mode's motion, so it may also stretch others.", "The lines are at their harmonic, transverse frequencies. Stability away from Γ wasn't calculated. Intensities are areas, averaged over directions and for a mole of the formula as it's written. A relative one has the largest as 100, and is null where symmetry forbids the line. Brackets give the direction of the field that is absorbed. Only the main shares of the kinetic energy are given.", "The remaining notes are on the crystal's structure and ground state.", "r²SCAN can choose the wrong magnetic order, or give one to a crystal that really has none."], "caution": "Some of these results are doubtful; see the notes after them.", "values": {"infrared_active_lines": 22, "strongest_line_cm-1": 270, "its_intensity_km_per_mol": 1130, "total_intensity_km_per_mol": 5586, "highest_polar_longitudinal_frequency_cm-1": 571, "lines": [{"frequency_cm-1": 42, "symmetry": "A (∥ c)", "relative_intensity": 0, "raman_active": true, "kinetic_energy": "Co 89%", "motion": "stretches Co–S"}, {"frequency_cm-1": 55, "symmetry": "A (∥ c)", "relative_intensity": 2, "raman_active": true, "kinetic_energy": "La 83%, S 15%"}, {"frequency_cm-1": 66, "symmetry": "E2", "relative_intensity": null, "raman_active": true, "kinetic_energy": "La 37%, Co 36%, S 24%"}, {"frequency_cm-1": 76, "symmetry": "E1 (⊥ c)", "relative_intensity": 0, "raman_active": true, "kinetic_energy": "La 89%"}, {"frequency_cm-1": 84, "symmetry": "E2", "relative_intensity": null, "raman_active": true, "kinetic_energy": "La 77%, Co 16%"}, {"frequency_cm-1": 89, "symmetry": "B", "relative_intensity": null, "raman_active": false, "kinetic_energy": "La 74%"}, {"frequency_cm-1": 92, "symmetry": "E2", "relative_intensity": null, "raman_active": true, "kinetic_energy": "La 61%, Co 29%"}, {"frequency_cm-1": 95, "symmetry": "B", "relative_intensity": null, "raman_active": false, "kinetic_energy": "La 49%, Co 34%"}, {"frequency_cm-1": 100, "symmetry": "E1 (⊥ c)", "relative_intensity": 8, "raman_active": true, "kinetic_energy": "Co 74%"}, {"frequency_cm-1": 100, "symmetry": "B", "relative_intensity": null, "raman_active": false, "kinetic_energy": "La 50%, Co 40%"}, {"frequency_cm-1": 115, "symmetry": "E1 (⊥ c)", "relative_intensity": 2, "raman_active": true, "kinetic_energy": "La 78%, S 17%"}, {"frequency_cm-1": 117, "symmetry": "E2", "relative_intensity": null, "raman_active": true, "kinetic_energy": "La 83%"}, {"frequency_cm-1": 126, "symmetry": "A (∥ c)", "relative_intensity": 10, "raman_active": true, "kinetic_energy": "S 92%"}, {"frequency_cm-1": 128, "symmetry": "B", "relative_intensity": null, "raman_active": false, "kinetic_energy": "La 81%"}, {"frequency_cm-1": 138, "symmetry": "E1 (⊥ c)", "relative_intensity": 59, "raman_active": true, "kinetic_energy": "S 56%, La 30%"}, {"frequency_cm-1": 139, "symmetry": "A (∥ c)", "relative_intensity": 76, "raman_active": true, "kinetic_energy": "S 49%, La 46%"}, {"frequency_cm-1": 142, "symmetry": "E2", "relative_intensity": null, "raman_active": true, "kinetic_energy": "S 59%, La 23%, Si 18%", "motion": "shifts SiS₄ groups"}, {"frequency_cm-1": 158, "symmetry": "B", "relative_intensity": null, "raman_active": false, "kinetic_energy": "S 61%, La 27%", "motion": "shifts SiS₄ groups"}, {"frequency_cm-1": 160, "symmetry": "E1 (⊥ c)", "relative_intensity": 8, "raman_active": true, "kinetic_energy": "S 89%"}, {"frequency_cm-1": 163, "symmetry": "E2", "relative_intensity": null, "raman_active": true, "kinetic_energy": "S 94%"}, {"frequency_cm-1": 166, "symmetry": "A (∥ c)", "relative_intensity": 9, "raman_active": true, "kinetic_energy": "La 87%"}, {"frequency_cm-1": 176, "symmetry": "E1 (⊥ c)", "relative_intensity": 14, "raman_active": true, "kinetic_energy": "S 85%"}, {"frequency_cm-1": 181, "symmetry": "E2", "relative_intensity": null, "raman_active": true, "kinetic_energy": "S 83%"}, {"frequency_cm-1": 194, "symmetry": "E1 (⊥ c)", "relative_intensity": 30, "raman_active": true, "kinetic_energy": "S 85%", "motion": "stretches Co–S"}, {"frequency_cm-1": 198, "symmetry": "B", "relative_intensity": null, "raman_active": false, "kinetic_energy": "S 90%", "motion": "turns SiS₄ groups"}, {"frequency_cm-1": 203, "symmetry": "A (∥ c)", "relative_intensity": 0, "raman_active": true, "kinetic_energy": "S 90%", "motion": "turns SiS₄ groups"}, {"frequency_cm-1": 213, "symmetry": "B", "relative_intensity": null, "raman_active": false, "kinetic_energy": "S 83%", "motion": "stretches Co–S"}, {"frequency_cm-1": 217, "symmetry": "E2", "relative_intensity": null, "raman_active": true, "kinetic_energy": "S 96%", "motion": "bends SiS₄ groups"}, {"frequency_cm-1": 224, "symmetry": "E1 (⊥ c)", "relative_intensity": 1, "raman_active": true, "kinetic_energy": "S 92%", "motion": "bends SiS₄ groups"}, {"frequency_cm-1": 224, "symmetry": "E2", "relative_intensity": null, "raman_active": true, "kinetic_energy": "S 95%"}, {"frequency_cm-1": 229, "symmetry": "A (∥ c)", "relative_intensity": 0, "raman_active": true, "kinetic_energy": "S 93%", "motion": "stretches Co–S"}, {"frequency_cm-1": 248, "symmetry": "A (∥ c)", "relative_intensity": 0, "raman_active": true, "kinetic_energy": "S 93%"}, {"frequency_cm-1": 248, "symmetry": "B", "relative_intensity": null, "raman_active": false, "kinetic_energy": "S 99%"}, {"frequency_cm-1": 270, "symmetry": "E1 (⊥ c)", "relative_intensity": 100, "raman_active": true, "kinetic_energy": "S 90%"}, {"frequency_cm-1": 270, "symmetry": "B", "relative_intensity": null, "raman_active": false, "kinetic_energy": "S 95%"}, {"frequency_cm-1": 274, "symmetry": "E2", "relative_intensity": null, "raman_active": true, "kinetic_energy": "S 93%", "motion": "bends SiS₄ groups"}, {"frequency_cm-1": 284, "symmetry": "A (∥ c)", "relative_intensity": 13, "raman_active": true, "kinetic_energy": "S 83%, Si 16%", "motion": "bends SiS₄ groups"}, {"frequency_cm-1": 290, "symmetry": "B", "relative_intensity": null, "raman_active": false, "kinetic_energy": "S 86%", "motion": "bends SiS₄ groups"}, {"frequency_cm-1": 298, "symmetry": "E2", "relative_intensity": null, "raman_active": true, "kinetic_energy": "S 96%"}, {"frequency_cm-1": 301, "symmetry": "E1 (⊥ c)", "relative_intensity": 9, "raman_active": true, "kinetic_energy": "S 97%"}, {"frequency_cm-1": 396, "symmetry": "B", "relative_intensity": null, "raman_active": false, "kinetic_energy": "S 99%", "motion": "stretches Si–S symmetrically"}, {"frequency_cm-1": 398, "symmetry": "A (∥ c)", "relative_intensity": 0, "raman_active": true, "kinetic_energy": "S 99%", "motion": "stretches Si–S symmetrically"}, {"frequency_cm-1": 495, "symmetry": "E1 (⊥ c)", "relative_intensity": 96, "raman_active": true, "kinetic_energy": "Si 63%, S 37%", "motion": "stretches Si–S antisymmetrically"}, {"frequency_cm-1": 514, "symmetry": "E2", "relative_intensity": null, "raman_active": true, "kinetic_energy": "Si 62%, S 38%", "motion": "stretches Si–S antisymmetrically"}, {"frequency_cm-1": 552, "symmetry": "A (∥ c)", "relative_intensity": 54, "raman_active": true, "kinetic_energy": "Si 61%, S 39%", "motion": "stretches Si–S antisymmetrically"}, {"frequency_cm-1": 557, "symmetry": "B", "relative_intensity": null, "raman_active": false, "kinetic_energy": "Si 62%, S 38%", "motion": "stretches Si–S antisymmetrically"}]}, "structure": {"cell": {"a": 10.337, "c": 5.759}, "sites": [["La", "6c", 0.1236, 0.3555, 0], ["Co", "2a", 0, 0, 0.2572], ["Si", "2b", "1/3", "2/3", 0.584], ["S", "2b", "1/3", "2/3", 0.2205], ["S", "6c", 0.0816, 0.2361, 0.4836], ["S", "6c", 0.1152, 0.5898, 0.7216]], "relaxed_in": "r²SCAN", "starting_structure": "a calculated one from the Materials Project"}, "ground_state": {"method": "r²SCAN", "program": "dft", "energy_above_hull_meV_per_atom": 9, "magnetic_order": "antiferromagnetic"}, "notes_on_the_results": {"notes": ["The second strongest line, at 495 cm⁻¹, is 96% as strong as the strongest, so a small error could make them change places.", "The Born charges, as means over directions and each element's atoms, are 4.28 for La, 0.08 for Co, 2.94 for Si and −2.26 for S. A line's dipole needn't follow from the mean Born charges, since their principal values run from 3.22 to 5.51 for La, from −0.13 to 0.49 for Co and from −2.90 to −1.54 for S.", "The remaining notes are on the crystal's structure and ground state.", "Without a U, the gap in r²SCAN of a compound with moments on an open d shell can be several times too narrow."]}, "run_times": {"this_property": ["r²SCAN finite-difference Γ-point phonons with their ground state (24 atoms, 112 k-points, spin-polarised): 80 min on 16 vCPUs (Intel Xeon).", "r²SCAN single point with Berry-phase polarisation, 25 runs (24 atoms, 112 k-points, spin-polarised): 54 s to 3.2 min each on 16 vCPUs, summing to 55 min.", "HSE06 single point (24 atoms, 36 k-points, spin-polarised): 5.7 min on 16 vCPUs (Intel Xeon).", "HSE06 DFPT permittivity and Born charges with their ground state (24 atoms, 36 k-points, further k-points of its own for the field's response, spin-polarised): 38 min on 32 vCPUs (Intel Xeon).", "Together these used 58 vCPU-hours."]}}